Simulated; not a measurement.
{"formula": "In2TeO6", "space_group": "Pnnm", "property": "Bader charges", "method": {"name": "r²SCAN, with Bader's analysis of the density", "program": "our DFT code", "known_error": "In our tests on over 100 crystals, our DFT code's and VASP's mean charges of an element differed by 0.01 e in the median, and by about 0.3 e at most, in perchlorates, where our DFT code's match a calculation with all the electrons."}, "notes": ["A Bader charge is not an oxidation state: in a salt it's usually smaller, and in an alloy it also counts how the atoms share the space.", "Our own script averages the atoms' charges, and gives any maximum of the density on a bond between two like atoms of a non-metal or metalloid to those atoms.", "The values leave out spin–orbit coupling.", "The remaining notes are on the crystal's structure and ground state.", "The gap of an oxide of Zn, Cd, In or tetravalent Sn in r²SCAN is often half the real one."], "values": {"mean_charges_e": {"In": 2.03, "Te": 3.43, "O": -1.25}, "mean_basin_volumes_Å3": {"In": 12.0, "Te": 8.5, "O": 14.6}}, "structure": {"cell": {"a": 5.071, "b": 5.405, "c": 8.764}, "sites": [["In", "4e", 0, 0, 0.1959], ["Te", "2c", 0, 0.5, 0], ["O", "4g", 0.1925, 0.1966, 0], ["O", "8h", 0.2143, 0.653, 0.1576]], "relaxed_in": "r²SCAN", "starting_structure": "a calculated one from the Alexandria database"}, "ground_state": {"method": "r²SCAN", "program": "our DFT code", "energy_above_hull_meV_per_atom": 40, "magnetic_order": "none"}, "notes_on_the_results": {"notes": ["The remaining notes are on the crystal's structure and ground state.", "The crystal lies 40 meV per atom above another structure of this formula, one from the Materials Project in space group P321."]}, "run_times": {"this_property": ["Our DFT code, r²SCAN single point with Bader charges (18 atoms, 150 k-points): 26 s on 4 vCPUs (AMD EPYC)."]}}